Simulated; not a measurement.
{"formula": "BeZnGe2As4", "space_group": "I-42m", "property": "Raman spectrum", "method": {"name": "harmonic modes at Γ, from force constants, Born charges and Raman tensors by perturbation theory in r²SCAN, with Placzek's formula for a powder's areas at 532 nm and 300 K, off resonance", "program": "The DFT code, with our own scripts for the modes, their symmetries and their areas", "known_error": "In our tests on 40 insulators, half of 110 measured Raman lines were met within 1.4%, and nine in ten within 7%."}, "notes": ["Strongest means of largest area. Widths aren't calculated, and a narrow line may stand taller.", "Only a few kinds of bond are examined in naming a mode's motion, so it may also stretch others.", "Polar modes are given at their transverse frequencies, with only the Raman area that is scattered within about 15 cm⁻¹ of those. Their longitudinal and oblique waves scatter at other frequencies, and are left out of the lines, the total and the shares.", "Stability away from Γ wasn't calculated."], "caution": "Some of these results are doubtful; see the notes after them.", "values": {"lines_allowed_by_symmetry": 14, "strongest_line_cm-1": null, "strongest_line_percent_of_area": null, "strongest_line_efficiency_1e-9_per_cm_per_sr": null, "total_efficiency_1e-9_per_cm_per_sr": null, "lines": [{"frequency_cm-1": 87, "symmetry": "E", "area_percent_of_strongest": null, "kinetic_energy_and_motion": "As 49%, Zn 29%, Ge 21%"}, {"frequency_cm-1": 113, "symmetry": "B1", "area_percent_of_strongest": null, "kinetic_energy_and_motion": "Ge 58%, As 42%"}, {"frequency_cm-1": 120, "symmetry": "B2", "area_percent_of_strongest": null, "kinetic_energy_and_motion": "Zn 55%, As 39%"}, {"frequency_cm-1": 137, "symmetry": "E", "area_percent_of_strongest": null, "kinetic_energy_and_motion": "As 66%, Ge 29%"}, {"frequency_cm-1": 202, "symmetry": "A1", "area_percent_of_strongest": null, "kinetic_energy_and_motion": "As 100%"}, {"frequency_cm-1": 223, "symmetry": "E", "area_percent_of_strongest": null, "kinetic_energy_and_motion": "Ge 46%, Zn 30%, As 22%"}, {"frequency_cm-1": 224, "symmetry": "A1", "area_percent_of_strongest": null, "kinetic_energy_and_motion": "As 100%"}, {"frequency_cm-1": 238, "symmetry": "B2", "area_percent_of_strongest": null, "kinetic_energy_and_motion": "As 66%, Zn 32%"}, {"frequency_cm-1": 248, "symmetry": "E", "area_percent_of_strongest": null, "kinetic_energy_and_motion": "As 49%, Ge 28%, Zn 23%"}, {"frequency_cm-1": 258, "symmetry": "E", "area_percent_of_strongest": null, "kinetic_energy_and_motion": "As 49%, Ge 47%"}, {"frequency_cm-1": 263, "symmetry": "B1", "area_percent_of_strongest": null, "kinetic_energy_and_motion": "As 58%, Ge 42%"}, {"frequency_cm-1": 290, "symmetry": "B2", "area_percent_of_strongest": null, "kinetic_energy_and_motion": "Ge 68%, As 32%"}, {"frequency_cm-1": 487, "symmetry": "B2", "area_percent_of_strongest": null, "kinetic_energy_and_motion": "Be 93%; stretches Be–As"}, {"frequency_cm-1": 522, "symmetry": "E", "area_percent_of_strongest": null, "kinetic_energy_and_motion": "Be 93%; stretches Be–As"}], "optical_modes_by_where_symmetry_allows_them": {"Raman": "2A1 + 2B1", "Raman and infrared": "4B2 + 6E", "neither Raman nor infrared": "A2"}, "mean_electronic_permittivity": null}, "structure": {"cell": {"a": 5.536, "c": 10.987}, "sites": [["Be", "2a", 0, 0, 0], ["Zn", "2b", 0, 0, 0.5], ["Ge", "4d", 0, 0.5, 0.25], ["As", "8i", 0.2367, 0.2367, 0.1157]], "relaxed_in": "r²SCAN", "starting_structure": "a calculated one from the Alexandria database"}, "ground_state": {"method": "r²SCAN", "program": "dft", "energy_above_hull_meV_per_atom": 15, "magnetic_order": "none"}, "notes_on_the_results": {"notes": ["In r²SCAN the crystal has almost no gap, so any laser would be in resonance.", "In r²SCAN the gap is only 0.09 eV, under our limit of 0.1 eV, below which the response to a field may not be converged.", "In r²SCAN the least direct gap is only 0.35 eV, under our limit of 0.7 eV, below which a response of third order depends strongly on the gap, and may not be converged. So the lines' areas, the permittivity and any longitudinal frequency are unsettled, and nothing that rests on them counts as a value.", "By the unsettled areas, the line of largest area, at 258 cm⁻¹ and of symmetry E, has an efficiency of 54281 × 10⁻⁹ per cm and steradian, and 39% of the area of all the transverse lines. Together, they have 140215 × 10⁻⁹ per cm and steradian.", "With a least direct gap of only 0.35 eV in r²SCAN, the Raman strengths are rough, and in our test a gap of 1.2 eV gave ZnO the wrong strongest line. They grow fast as a gap narrows, so any error in the gap shows in them, and a laser of 2.33 eV that is near the real gap, or above it, gives other strengths, by resonance.", "The remaining notes are on the crystal's structure and ground state.", "In r²SCAN, a gap as narrow as this crystal's is often half the real one, or less."]}, "run_times": {"this_property": ["r²SCAN DFPT Γ-point phonons with their ground state (8 atoms, 600 k-points): 12 min on 16 vCPUs (AMD EPYC).", "r²SCAN DFPT Γ-point phonons, permittivity and Born charges with their ground state (8 atoms, 245 k-points, further k-points of its own for the field's response): 76 s on 16 vCPUs (AMD EPYC).", "r²SCAN DFPT Raman tensors and χ⁽²⁾ with their ground state (8 atoms, 4×4×4 k-mesh, 8×8×8 k-mesh for the density and further k-points of its own for the field's response): 12 min on 16 vCPUs (AMD EPYC).", "Together these used 6.8 vCPU-hours."]}}